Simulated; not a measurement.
{"formula": "Sc2Se3", "space_group": "R-3m", "property": "relaxed structure and formation energy", "method": {"name": "r²SCAN+rVV10", "program": "dft", "known_error": "On layered crystals in our tests, it missed measured formation enthalpies by 0.08 eV per atom and volumes by 1.9% on average. Its competing phases and elements may have used any of our builds. Put on one zero, their energies agreed within 0.13 meV per atom in nine of ten, but about one magnetic run in fifty ended in another state."}, "notes": ["A learned potential took the relaxation's first steps, and DFT finished it. No distortion of lower symmetry was looked for, except any that an order of spins or orbitals brings, so the crystal may be unstable against one.", "The hull is built from a list of measured and predicted phases of these elements, in the same method. Most of those were relaxed by a learned potential and then loosely by DFT, which in a few left the potential's cell as it was.", "In our tests the cohesive energies of 22 transition metals missed by 0.4 eV per atom on average, and a compound carries its elements' errors in proportion.", "A label such as Se1 counts that element's sites, in the structure's order.", "The formation energy is relative to hcp Sc (ferromagnetic in r²SCAN+rVV10, unlike the real metal; the moments lower that metal by about 40 meV per Sc atom) and trigonal Se.", "The gap in r²SCAN+rVV10 is typically 20 to 30% too narrow, by our tests."], "caution": "Some of these results are doubtful; see the notes after them.", "values": {"formation_energy_eV_per_atom": -1.892, "energy_above_hull_meV_per_atom": 84, "cohesive_energy_eV_per_atom": 5.2, "band_gap_eV": 1.55, "gap_is_direct": false, "least_direct_gap_eV": 2.11, "density_g_per_cm3": 4.25, "volume_Å3_per_atom": 25.55, "magnetic_order": "none", "dimensions_of_bonding": 2, "is_polar": false, "nearest_neighbours_Å": {"Sc–Se": 2.6}, "neighbours": {"Sc": "6 Se (3 at 2.60 and 3 at 2.85 Å) [ScSe₆ octahedron, angles 85 to 96°]", "Se1": "6 Sc at 2.85 Å", "Se2": "3 Sc at 2.60 Å"}, "shortest_distances_of_other_pairs_Å": {"Sc–Sc": 3.86}, "lowest_mixture_of_other_formulas": [{"formula": "Sc5Se8", "space_group": "C2/m", "share_of_atoms": 0.65, "formation_energy_eV_per_atom": -1.822, "structure_is_from": "Alexandria"}, {"formula": "Sc3Se4", "space_group": "C2/m", "share_of_atoms": 0.35, "formation_energy_eV_per_atom": -1.98, "structure_is_by_analogy": true}], "energy_above_that_mixture_meV_per_atom": -15}, "measured": ["Measured on Sc2Se3 (Fddd): band gap 2.13 eV.", "Measured on Sc2Se3 (Fddd): cohesive energy 4.91 eV per atom (heats of formation).", "Measured on Sc2Se3 (Sc2S3 type, orthorhombic, Fddd): density 4.55 g/cm³ (298 K)."], "structure": {"cell": {"a": 3.857, "c": 29.752}, "sites": [["Sc", "6c", 0, 0, 0.2737], ["Se", "3a", 0, 0, 0], ["Se", "6c", 0, 0, 0.4379]], "relaxed_in": "r²SCAN+rVV10", "before_relaxation": {"source": "a calculated one from the Open Quantum Materials Database", "space_group": "R-3m", "cell": {"a": 3.884, "c": 28.222}, "sites": [["Sc", "6c", 0, 0, 0.2712], ["Se", "3a", 0, 0, 0], ["Se", "6c", 0, 0, 0.4424]]}}, "notes_on_the_results": {"notes": ["In a separate calculation of its elastic constants at 0 K, a strain lowered the structure's energy, so it came out mechanically unstable. These values are for it undistorted.", "Through its 6 Se, Sc shares edges with 9 Sc, and corners with 3 Sc (Sc–Se–Sc 180°).", "The strongest bonds, judged by their lengths, form layers, and the shortest contact between those is Se–Se at 3.70 Å.", "The crystal lies 84 meV per atom above another structure of this formula, one from the Materials Project in space group Fddd. That structure has a formation energy of −1.976 eV per atom and 23.9 Å³ per atom, and is listed with 20 atoms in its primitive cell. On its own mesh of k-points, that structure's gap is 0.9 eV in r²SCAN+rVV10 (a full calculation, which looks between those k-points, may find it up to 1 eV narrower, or closed). The Materials Project or the COD lists a sample in that space group.", "No moments survive from a start with parallel spins.", "The band gap is indirect, from a point near k = (0.09, 0.08, 0) to the zone-boundary point k = (0, 0.5, 1). The least direct gap lies at a point near k = (0.15, 0, 0.14). Here k is in the reciprocal axes of the conventional cell."]}, "run_times": {"relaxation_and_ground_state": ["The learned potential PET-MAD, first guess at the structure, which DFT may not use (5 atoms): 20 s on 4 vCPUs (AMD EPYC).", "r²SCAN+rVV10 single point (5 atoms, 100 k-points, spin-polarised): 7 s on 4 vCPUs (AMD EPYC).", "r²SCAN+rVV10 relaxation (5 atoms, 100 k-points, 6 steps): 9 s on 4 vCPUs (AMD EPYC).", "r²SCAN+rVV10 relaxation (5 atoms, 432 k-points, 3 steps): 7 s on 16 vCPUs (AMD EPYC).", "r²SCAN+rVV10 single point with band energies, 4 runs (5 atoms, 100 k-points): from 6 s (bands at 6 k-points) to 10 s (bands at 61 k-points) on 4 vCPUs (AMD EPYC), summing to 31 s.", "Together these used 6.3 vCPU-minutes."]}}